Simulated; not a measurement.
{"formula": "BaY2Pt9", "space_group": "R-3m", "property": "orbital make-up of the electronic states", "method": {"name": "r²SCAN, with Löwdin's projections of the states", "program": "our DFT code", "known_error": "In our tests on 61 crystals, our DFT code and VASP agreed within 0.05 eV on a centre and 1 point on a share nine times in ten, but another choice of orbitals often changes a share by 10 to 60% of itself, and typically moves a centre by 0.1 eV, or by 0.3 for an early metal's d and 0.7 for a metal's p."}, "notes": ["Our DFT code projects the states on free atoms' orbitals, made orthogonal by Löwdin's method, and our own script averages over energy, so counts and shares are approximate.", "A shell's centre is the mean energy of the middle 80% of its filled states, over all its element's atoms, and its marks are the means around their 10% and 90% points. Its count includes its share of the bonds, so a formally empty shell has one too.", "Energies are from the Fermi level, and states are counted down to −12 eV, or −17 for Ba 5p and Y 4d. A shell may have gaps between its marks, so its centre is a mean and needn't be a level. Weight in a distant band can pull a mark far out, and the centre too.", "Densities of states are of both spins, and are converged to about 5%, except beside narrow peaks and in dips. Those at the Fermi level are averaged over about 0.1 eV, so beside a steep edge they take in its tail.", "The rest of the states lies in shells that aren't named, such as most elements' outer s, or in no orbital, as between the atoms. Most metals' empty p shells aren't projected on, so their neighbours' counts and shares take in part of that weight.", "The empty d shell of Ba is projected on for the shares, and not for the counts.", "The d shells of Ba and Y are wide enough to take in part of the neighbours' states, so their weight in the filled states and at the Fermi level can be too high.", "These states are calculated without spin–orbit coupling, which would split Ba 5p and Pt 5d."], "values": {"filled_shells": {"Ba 5p": {"electrons_per_atom": 6.0, "centre_eV": -12.85, "lower_mark_eV": -12.9, "upper_mark_eV": -10.8}, "Y 4d": {"electrons_per_atom": 2.0, "centre_eV": -3.37, "lower_mark_eV": -6.0, "upper_mark_eV": -0.9}, "Pt 5d": {"electrons_per_atom": 9.0, "centre_eV": -3.35, "lower_mark_eV": -5.6, "upper_mark_eV": -1.1}}, "states_at_the_fermi_level_per_eV_per_atom": 0.69, "mean_states_per_eV_per_atom_in_ranges_from_the_fermi_level": {"−1.5 to 0 eV": 0.88, "−0.3 to 0 eV": 0.6, "0 to 0.3 eV": 0.75, "0 to 1.5 eV": 0.47}, "shares_at_the_fermi_level_percent": {"Pt 5d": 61, "Y 4d": 11, "Ba 5d": 5, "the rest": 23}, "states_at_the_fermi_level_per_eV_per_atom_of_its_element": {"Ba 5d": 0.4, "Y 4d": 0.44, "Pt 5d": 0.57}}, "structure": {"cell": {"a": 5.475, "c": 26.256}, "sites": [["Ba", "3a", 0, 0, 0], ["Y", "6c", 0, 0, 0.1407], ["Pt", "3b", 0, 0, 0.5], ["Pt", "6c", 0, 0, 0.3321], ["Pt", "18h", 0.1641, 0.8359, 0.2469]], "relaxed_in": "r²SCAN", "starting_structure": "a calculated one from the Alexandria database"}, "ground_state": {"method": "r²SCAN", "program": "our DFT code", "energy_above_hull_meV_per_atom": 37, "magnetic_order": "none"}, "notes_on_the_results": {"notes": ["Within 1.5 eV of the Fermi level the density of states, per eV and atom and averaged over about 0.1 eV, is highest (1.58) at −1.40 eV. Within 1.5 eV of the Fermi level it is lowest (0.18) at +0.65 eV."]}, "run_times": {"this_property": ["Our DFT code, r²SCAN single point with density of states, 2 runs (12 atoms, 8×8×8 k-mesh, 14×14×14 k-mesh for the density of states): 31 s each on 16 vCPUs (AMD EPYC).", "Of these, the runs added for the analysis of the shells (methods run: r²SCAN) used 8.3 vCPU-minutes.", "Of these, the runs added for the analysis of the Fermi level (methods run: r²SCAN) used 8.3 vCPU-minutes.", "A calculation may also rest on runs that weren't added for it."]}}